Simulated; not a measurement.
{"formula": "CsYTe3O8", "space_group": "R-3", "property": "relaxed structure and ground state", "method": {"name": "rVV10", "program": "VASP 6.6.1", "in_general": "The crystal is relaxed with density functional theory in VASP, a plane-wave PAW code, using rVV10, a nonlocal van der Waals functional, with spin. DFT starts from a learned potential's guess (PET-MAD or PET-OMat) where that lies near the starting structure, and from the starting structure too where the guess goes far. A few collinear magnetic orders are tried wherever a moment survives, and the relaxation keeps the starting symmetry unless such an order lowers it. All this is at 0 K, for perfectly ordered crystals, without zero-point energy, spin–orbit coupling or a Hubbard U. VASP gives the energies, forces and stresses, and our own optimiser moves the atoms and the cell, with the stress corrected for the finite cutoff."}, "values": {"volume_Å3_per_atom": 17.92, "density_g_per_cm3": 5.22, "formation_energy_eV_per_atom": -1.842, "band_gap_eV": 3.29, "least_direct_gap_eV": 3.33, "magnetic_order": "none"}, "structure": {"cell": {"a": 7.429, "c": 29.245}, "sites": [["Cs", "6c", 0, 0, 0.1424], ["Y", "3a", 0, 0, 0], ["Y", "3b", 0, 0, 0.5], ["Te", "18f", 0.002, 0.4988, 0.9404], ["O", "6c", 0, 0, 0.2606], ["O", "6c", 0, 0, 0.3809], ["O", "18f", 0.0089, 0.2483, 0.9513], ["O", "18f", 0.0409, 0.5205, 0.1233]], "relaxed_in": "rVV10", "starting_structure": "a measured one from the Crystallography Open Database", "before_relaxation": {"space_group": "R-3", "cell": {"a": 7.377, "c": 28.933}, "sites": [["Cs", "6c", 0, 0, 0.1426], ["Y", "3a", 0, 0, 0], ["Y", "3b", 0, 0, 0.5], ["Te", "18f", 0.0017, 0.4951, 0.94], ["O", "6c", 0, 0, 0.2593], ["O", "6c", 0, 0, 0.3819], ["O", "18f", 0.0063, 0.2477, 0.9513], ["O", "18f", 0.0424, 0.5274, 0.1228]]}}, "measured": ["Measured at 298 K: a = 7.377 Å and c = 28.933 Å (Kim et al., Inorganic Chemistry, 2014; COD 4341956). The relaxed volume is 2.5% larger. In the measured cell, the relaxed fractional coordinates put every atom within 0.05 Å of its measured place."], "notes_on_the_results": {"notes": ["Relaxed CsYTe₃O₈: space group R-3, 26 atoms in the primitive cell, 17.92 Å³ per atom, 5.22 g/cm³", "Neighbours: Cs has 13 O at 3.12 to 3.77 Å. Y1 has 6 O at 2.30 Å [YO₆ octahedron, angles 86 to 94°]. Y2 has 6 O at 2.27 Å [YO₆ octahedron]. Te has 4 O (2 at 1.88 to 1.91 and 2 at 2.17 to 2.19 Å, the nearest two 100° apart). O1 has 3 Te at 2.17 Å and 1 Cs at 3.46 Å. O2 has 3 Te at 2.19 Å. O3 has 1 Te at 1.91 Å, 1 Y at 2.30 Å and 1 Cs at 3.29 Å. O4 has 1 Te at 1.88 Å, 1 Y at 2.27 Å and 3 Cs (1 at 3.12, 1 at 3.76 and 1 at 3.77 Å).", "Formation energy: −1.842 eV per atom, from bcc Cs (space group Im-3m), hcp Y (space group P6_3/mmc), trigonal Te (space group P3_121) and O₂ molecules.", "Magnetism: no moments survive from a start with parallel spins.", "Band gap (rVV10): 3.29 eV, indirect, from a point near k = (0, 0.43, 0.5) to a point near k = (0.35, 0.29, 0.51). The least direct gap is 3.33 eV, at a point near k = (0.49, −0.17, 0.17). Here k is in the reciprocal axes of the conventional cell."]}, "run_times": {"this_calculation": ["VASP, rVV10 single point, 2 runs (26 atoms): 93 s (16 k-points, spin-polarised, light settings) and 2.0 min (49 k-points) on 32 vCPUs.", "The learned potential PET-OMat, finite-difference Hessian to precondition DFT's relaxation (26 atoms): 10 s on 4 vCPUs (Intel Xeon).", "VASP, rVV10 relaxation (26 atoms, 16 k-points, 4 steps): 3.1 min on 32 vCPUs (Intel Xeon).", "VASP, rVV10 single point with band energies (26 atoms, 25 k-points, bands at 149 k-points): 11 min on 32 vCPUs (AMD EPYC).", "Together these used 9.6 vCPU-hours."]}}